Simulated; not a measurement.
{"formula": "AgAlSe2", "space_group": "I-42d", "property": "orbital make-up of the electronic states", "method": {"name": "r²SCAN, with Löwdin's projections of the states", "program": "our DFT code", "known_error": "In our tests on 61 crystals, our DFT code and VASP agreed within 0.05 eV on a centre and 1 point on a share nine times in ten, but another choice of orbitals often changes a share by 10 to 60% of itself, and typically moves a centre by 0.1 eV, or by 0.3 for an early metal's d and 0.7 for a metal's p."}, "notes": ["Our DFT code projects the states on free atoms' orbitals, made orthogonal by Löwdin's method, and our own script averages over energy, so counts and shares are approximate.", "A shell's centre is the mean energy of the middle 80% of its filled states, over all its element's atoms, and its marks are the means around their 10% and 90% points. Its count includes its share of the bonds, so a formally empty shell has one too.", "Energies are from the valence-band top, and states are counted down to −12 eV, or −17 for Al 3p and Se 4p. A shell may have gaps between its marks, so its centre is a mean and needn't be a level. Weight in a distant band can pull a mark far out, and the centre too.", "The shares of the highest filled and the lowest empty state are means over any states that are degenerate with them. Those within 0.3 eV can differ, since a flatter band nearby can outweigh that state.", "These states are calculated without spin–orbit coupling, which would split Se 4p.", "The remaining notes are on the crystal's structure and ground state.", "r²SCAN puts Cu's and Ag's filled d levels too high, so such a compound's gap is typically 0.6 to 1.1 eV too narrow, and can close."], "caution": "Some of these results are doubtful; see the notes after them.", "structure": {"cell": {"a": 6.001, "c": 10.935}, "sites": [["Ag", "4a", 0, 0, 0], ["Al", "4b", 0, 0, 0.5], ["Se", "8d", 0.2875, 0.25, 0.125]], "relaxed_in": "r²SCAN", "starting_structure": "a measured one from the Crystallography Open Database"}, "values": {"filled_shells": {"Ag 4d": {"electrons_per_atom": 9.9, "centre_eV": -2.9, "lower_mark_eV": -3.9, "upper_mark_eV": -1.1}, "Al 3p": {"electrons_per_atom": 1.6, "centre_eV": null, "lower_mark_eV": null, "upper_mark_eV": -1.6}, "Se 4p": {"electrons_per_atom": 4.7, "centre_eV": -2.75, "lower_mark_eV": -5.1, "upper_mark_eV": -0.5}}, "shares_within_0.3_eV_of_the_valence_band_top_percent": {"Se 4p": 68, "Ag 4d": 26, "Al 3p": 2, "the rest": 3}, "shares_within_0.3_eV_of_the_conduction_band_bottom_percent": {"Se 4p": 7, "Ag 4d": 1, "the rest": 92}, "shares_of_the_highest_filled_state_percent": {"Se 4p": 72, "Ag 4d": 25, "Al 3p": 1, "the rest": 3}, "shares_of_the_lowest_empty_state_percent": {"Se 4p": 1, "the rest": 99}}, "ground_state": {"method": "r²SCAN", "program": "our DFT code", "energy_above_hull_meV_per_atom": 0, "magnetic_order": "none"}, "notes_on_the_results": {"notes": ["Part of Al 3p lies far down, among the s bands, which pull its lower mark down to −13.0 eV, and can pull its centre too, which comes out at −5.98 eV, so neither is given as a value.", "The rest of the states lies in shells that aren't named, such as most elements' outer s, or in no orbital, as between the atoms. At the conduction-band bottom it is so large that the named shells are a poor description. Most metals' empty p shells aren't projected on, so their neighbours' counts and shares take in part of that weight."]}, "run_times": {"this_property": ["Our DFT code, r²SCAN single point with density of states (8 atoms, 5×5×5 k-mesh, 11×11×11 k-mesh for the density of states): 9 s on 16 vCPUs (AMD EPYC)."]}}